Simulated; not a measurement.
{"formula": "Sc2Cu3Ga", "space_group": "R-3m", "property": "relaxed structure and formation energy", "method": {"name": "r²SCAN", "program": "dft", "known_error": "On alloys and other crystals with few anions or none in our tests, it missed measured formation enthalpies by 0.05 eV per atom and volumes by 1.5% on average. Its competing phases and elements may have used any of our builds. Put on one zero, their energies agreed within 0.13 meV per atom in nine of ten, but about one magnetic run in fifty ended in another state."}, "notes": ["A learned potential took the relaxation's first steps, and DFT finished it. No distortion of lower symmetry was looked for, except any that an order of spins or orbitals brings, so the crystal may be unstable against one.", "The hull is built from a list of measured and predicted phases of these elements, in the same method. Most of those were relaxed by a learned potential and then loosely by DFT, which in a few left the potential's cell as it was.", "In our tests the cohesive energies of 22 transition metals missed by 0.4 eV per atom on average, and a compound carries its elements' errors in proportion.", "The states at the Fermi level are averaged over about 0.1 eV.", "The formation energy is relative to hcp Sc (ferromagnetic in r²SCAN, unlike the real metal; the moments lower that metal by about 40 meV per Sc atom), fcc Cu and α-Ga.", "Our list of phases has no other structure of this formula, so none was compared."], "values": {"formation_energy_eV_per_atom": -0.372, "energy_above_hull_meV_per_atom": 31, "cohesive_energy_eV_per_atom": 4.13, "band_gap_eV": 0.0, "states_at_fermi_level_per_eV_per_atom": 0.57, "unenhanced_sommerfeld_coefficient_mJ_per_K2_per_mol_of_atoms": 1.34, "density_g_per_cm3": 6.35, "volume_Å3_per_atom": 15.26, "magnetic_order": "none", "dimensions_of_bonding": 3, "is_polar": false, "nearest_neighbours_Å": {"Cu–Ga": 2.52, "Sc–Cu": 2.94}, "neighbours": {"Sc": "9 Cu (3 at 2.94 and 6 at 2.97 Å), 3 Ga at 2.98 Å and 4 Sc (1 at 3.08 and 3 at 3.10 Å)", "Cu": "2 Ga at 2.52 Å, 4 Cu at 2.54 Å and 6 Sc (2 at 2.94 and 4 at 2.97 Å) [icosahedron]", "Ga": "6 Cu at 2.52 Å and 6 Sc at 2.98 Å [icosahedron]"}, "lowest_mixture_of_other_formulas": [{"formula": "ScCu2", "space_group": "I4/mmm", "share_of_atoms": 0.5, "formation_energy_eV_per_atom": -0.245, "structure_is_from": "the Materials Project"}, {"formula": "ScCuGa", "space_group": "Imm2", "share_of_atoms": 0.5, "formation_energy_eV_per_atom": -0.561, "structure_is_from": "Alexandria"}], "energy_above_that_mixture_meV_per_atom": 31}, "structure": {"cell": {"a": 5.082, "c": 12.278}, "sites": [["Sc", "6c", 0, 0, 0.3746], ["Cu", "9d", 0.5, 0, 0.5], ["Ga", "3a", 0, 0, 0]], "relaxed_in": "r²SCAN", "before_relaxation": {"source": "a calculated one from the Alexandria database", "space_group": "R-3m", "cell": {"a": 5.119, "c": 12.454}, "sites": [["Sc", "6c", 0, 0, 0.3746], ["Cu", "9d", 0.5, 0, 0.5], ["Ga", "3a", 0, 0, 0]]}}, "notes_on_the_results": {"notes": ["No lower state came from starting with parallel or opposed spins."]}, "run_times": {"relaxation_and_ground_state": ["The learned potential PET-MAD, first guess at the structure, which DFT may not use (6 atoms): 13 s on 4 vCPUs (AMD EPYC).", "r²SCAN single point, 11 runs: from 6 s (6 atoms, 98 k-points, spin-polarised) to 26 s (12 atoms, 242 k-points, spin-polarised, light settings) on 4 vCPUs (AMD EPYC), summing to 2.1 min.", "r²SCAN single point, 2 runs (12 atoms, 256 k-points, spin-polarised, light settings): 15 to 17 s each on 16 vCPUs (AMD EPYC).", "r²SCAN relaxation (6 atoms, 432 k-points, 4 steps): 7 s on 4 vCPUs (AMD EPYC).", "r²SCAN single point with band energies (6 atoms, 8×8×8 k-mesh, bands at 247 k-points): 16 s on 4 vCPUs (AMD EPYC).", "Together these used 19 vCPU-minutes."]}}